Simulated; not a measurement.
{"formula": "Zr3RhZn2", "space_group": "P4/mmm", "property": "optical response and colour of a metal", "method": {"name": "r²SCAN", "program": "dft", "known_error": "In our tests on 21 metals, its reflectance near 633 nm missed the measured one by 4 percentage points in the median, but by 19 to 28 in copper, TiN and AuAl₂, and in an earlier test by 38 in VN."}, "notes": ["The spectrum is that of independent particles, without local fields or spin–orbit coupling. The free electrons' damping isn't calculated, but taken as 0.1 eV. The transitions between bands are smeared by 0.1 eV, and their lifetimes, which would smooth peaks and dips, are left out.", "A reflectance is a flat surface's at normal incidence, and the colour is that of its mirror reflection in daylight. They and ε are means over polarisations. The film is free-standing and has that mean ε, and the sunlight is AM1.5G. The sphere is far smaller than the wavelength, and a value for a range is a mean over photon energy. The dip is the lowest clear local minimum from 390 to 750 nm, and its place is only rough.", "The lowest plasmon is taken as the first energy at which ε₁ rises through zero with an ε₂ under 2, or under 5 if that zero is sharp. The strongest peak of energy loss can lie far higher. Over 8 eV ε₁ often grazes zero, so the plasmon can be many eV wide, and another zero could have counted. Its energy hasn't been tested against measurement."], "values": {"unscreened_plasma_energy_of_free_electrons_eV": 3.43, "least_unscreened_plasma_energy_over_polarisations_eV": 2.79, "polarisation_of_plasmon_and_onset": "across c", "lowest_plasmon_eV": 15.09, "interband_onset_eV": null, "reflectance_percent": {"450 nm": 45, "550 nm": 58, "633 nm": 62, "650 nm": 62}, "permittivity_at_633_nm": {"ε1": -6.4, "ε2": 24}, "dip_in_reflectance": {"wavelength_nm": 400, "reflectance_percent": 40}, "interband_ε2": {"0.5 eV": 65, "0.75 eV": 47, "1 eV": 31, "1.25 eV": 33, "1.5 eV": 35, "2 eV": 23, "3 eV": 10, "5 eV": 9.4}, "plasmonic_quality_−ε1/ε2_at_633_nm": 0.27, "colour_CIELAB": {"L*": 81, "a*": 0, "b*": 12, "C*": 12}, "sunlight_absorbed_by_an_opaque_piece_percent": 41, "daylight_through_a_10_nm_film_percent": 25, "width_of_hyperbolic_range_eV": 0.0, "absorption_of_a_small_sphere_in_water_um2_per_um3": {"400 to 700 nm": 18, "700 to 1350 nm": 4.3}, "mean_interband_ε2_from_800_to_2500_nm": 39}, "structure": {"cell": {"a": 3.351, "c": 9.664}, "sites": [["Zr", "1a", 0, 0, 0], ["Zr", "2g", 0, 0, 0.3378], ["Rh", "1d", 0.5, 0.5, 0.5], ["Zn", "2h", 0.5, 0.5, 0.1691]], "relaxed_in": "r²SCAN", "starting_structure": "a calculated one from the Alexandria database"}, "ground_state": {"method": "r²SCAN", "program": "dft", "energy_above_hull_meV_per_atom": 29, "magnetic_order": "none"}, "notes_on_the_results": {"notes": ["The free electrons' plasma energy is 3.43 eV (3.7 across c and 2.8 along c). The plasmon is given for light polarised across c, where the crystal conducts best. That polarisation's ε₁ first rises through zero at 1.10 eV, but with an ε₂ of 27 that is too damped to count as a plasmon. The lowest zero that is sharp, or has little loss, is the plasmon at 15.09 eV.", "Up to 8 eV, the mean ε₂ of the transitions between bands has a local peak of 14 at 3.9 eV. For light polarised across c, the ε₂ of the transitions between bands is already over 1 at 0.3 eV, the lowest energy that is looked at, so no onset is given. A clear window, in which it stays under 1 just above the plasmon, is looked for only where the plasmon lies under 5 eV.", "At 633 nm, depending on the polarisation, it reflects 60% across c and 65% along c, a contrast of 5 points.", "The absorption of a small sphere of it in water has no strong, clear peak between 0.5 and 5 eV, but rises to 55 μm² per μm³ by 5 eV. The sphere's plasmon needs ε₁ near −3.5 and a small ε₂.", "From 0.54 eV to 1.10 eV, ε₁ is negative for one polarisation and positive for another, and that is the widest of several such stretches. But to count as hyperbolic it has to be larger in size than ε₂ in both, and no such range is 0.05 eV wide. Within that stretch it comes nearest at 0.97 eV, where ε is −7.3 + 32i across c and 7.9 + 36i along c."]}, "run_times": {"this_property": ["r²SCAN single point with independent-particle optics (6 atoms, 588 k-points, 147-point k-mesh for the optics, 94 bands, k·p interpolation between the k-points): 41 s on 4 vCPUs (AMD EPYC)."]}}